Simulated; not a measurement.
{"formula": "Ca2Ni3AgSb4", "space_group": "P-4m2", "property": "relaxed structure and formation energy", "method": {"name": "r²SCAN", "program": "dft", "known_error": "On compounds other than oxides and halides in our tests, it missed measured formation enthalpies by 0.06 eV per atom and volumes by 1.6% on average. Its competing phases and elements may have used any of our builds. Put on one zero, their energies agreed within 0.13 meV per atom in nine of ten, but about one magnetic run in fifty ended in another state."}, "notes": ["A learned potential took the relaxation's first steps, and DFT finished it. No distortion of lower symmetry was looked for, except any that an order of spins or orbitals brings, so the crystal may be unstable against one.", "The values with spin–orbit coupling rest on a further run, with no atom moved. All the others leave it out.", "The hull is built from a list of measured and predicted phases of these elements, in the same method. Most of those were relaxed by a learned potential and then loosely by DFT, which in a few left the potential's cell as it was.", "In our tests the cohesive energies of 22 transition metals missed by 0.4 eV per atom on average, and a compound carries its elements' errors in proportion.", "The states at the Fermi level are averaged over about 0.1 eV.", "A label such as Ni1 counts that element's sites, in the structure's order.", "Our list of phases has no other structure of this formula, so none was compared."], "structure": {"cell": {"a": 4.464, "c": 10.476}, "sites": [["Ca", "2g", 0, 0.5, 0.248], ["Ni", "1a", 0, 0, 0], ["Ni", "2g", 0, 0.5, 0.6186], ["Ag", "1b", 0.5, 0.5, 0], ["Sb", "1c", 0.5, 0.5, 0.5], ["Sb", "1d", 0, 0, 0.5], ["Sb", "2g", 0, 0.5, 0.8552]], "relaxed_in": "r²SCAN", "before_relaxation": {"source": "a calculated one from the Alexandria database", "space_group": "P-4m2", "cell": {"a": 4.5, "c": 10.577}, "sites": [["Ca", "2g", 0, 0.5, 0.2464], ["Ni", "1a", 0, 0, 0], ["Ni", "2g", 0, 0.5, 0.6194], ["Ag", "1b", 0.5, 0.5, 0], ["Sb", "1c", 0.5, 0.5, 0.5], ["Sb", "1d", 0, 0, 0.5], ["Sb", "2g", 0, 0.5, 0.8551]]}}, "values": {"formation_energy_eV_per_atom": -0.49, "energy_above_hull_meV_per_atom": 79, "cohesive_energy_eV_per_atom": 3.61, "band_gap_eV": 0.0, "states_at_fermi_level_per_eV_per_atom": 0.37, "unenhanced_sommerfeld_coefficient_mJ_per_K2_per_mol_of_atoms": 0.88, "density_g_per_cm3": 6.77, "volume_Å3_per_atom": 20.88, "magnetic_order": "none", "formation_energy_with_spin_orbit_eV_per_atom": -0.487, "band_gap_with_spin_orbit_eV": 0.0, "states_at_fermi_level_with_spin_orbit_per_eV_per_atom": 0.38, "dimensions_of_bonding": 3, "is_polar": false, "nearest_neighbours_Å": {"Ni–Sb": 2.48, "Ag–Sb": 2.7, "Ca–Sb": 3.34}, "neighbours": {"Ca": "8 Sb (4 at 3.34 and 4 at 3.46 Å), 6 Ni (2 at 3.43 and 4 at 3.45 Å) and 2 Ag at 3.43 Å [1 more Sb at 4.12 Å]", "Ni1": "4 Sb at 2.70 Å, 4 Ag at 3.16 Å and 4 Ca at 3.43 Å", "Ni2": "5 Sb (1 at 2.48 and 4 at 2.55 Å) and 4 Ca at 3.45 Å", "Ag": "4 Sb at 2.70 Å, 4 Ni at 3.16 Å and 4 Ca at 3.43 Å", "Sb1 and Sb2": "4 Ni at 2.55 Å, 4 Sb at 3.16 Å and 4 Ca at 3.46 Å [distorted cuboctahedron]", "Sb3": "3 Ni (1 at 2.48 and 2 at 2.70 Å), 2 Ag at 2.70 Å and 4 Ca at 3.34 Å"}, "lowest_mixture_of_other_formulas": [{"formula": "NiSb", "space_group": "P6_3/mmc", "share_of_atoms": 0.45, "formation_energy_eV_per_atom": -0.255, "structure_is_from": "the Materials Project"}, {"formula": "CaAgSb", "space_group": "P-62m", "share_of_atoms": 0.3, "formation_energy_eV_per_atom": -0.808, "structure_is_by_analogy": true}, {"formula": "Ca4Sb3", "space_group": "Pbam", "share_of_atoms": 0.175, "formation_energy_eV_per_atom": -1.208, "structure_is_by_analogy": true}, {"formula": "Ni", "share_of_atoms": 0.075}], "energy_above_that_mixture_meV_per_atom": 79}, "notes_on_the_results": {"notes": ["The formation energy is relative to fcc Ca, ferromagnetic fcc Ni, fcc Ag and rhombohedral Sb.", "The CaAgSb in the mixture lies 7 meV per atom below a measured form, which is in space group Pnma (COD 1509165).", "No lower state came from starting with parallel or opposed spins."]}, "run_times": {"relaxation_and_ground_state": ["The learned potential PET-OMat, first guess at the structure, which DFT may not use (10 atoms): 11 s on 4 vCPUs (AMD EPYC).", "r²SCAN single point, 8 runs: from 15 s (10 atoms, 144 k-points, light settings) to 2.0 min (20 atoms, 72 k-points, spin-polarised, light settings) on 4 vCPUs (Intel Xeon), summing to 6.3 min.", "r²SCAN single point (20 atoms, 72 k-points, spin-polarised, light settings): 34 s on 16 vCPUs (Intel Xeon).", "r²SCAN relaxation (10 atoms, 196 k-points, 5 steps): 13 s on 16 vCPUs (Intel Xeon).", "r²SCAN single point with band energies (10 atoms, 256 k-points, bands at 121 k-points): 28 s on 16 vCPUs (Intel Xeon).", "r²SCAN single point with density of states (10 atoms, 147 k-points, 1,176-point k-mesh for the density of states): 16 s on 16 vCPUs (Intel Xeon).", "r²SCAN+SOC single point with density of states (10 atoms, 147 k-points, 1,176-point k-mesh for the density of states): 82 s on 16 vCPUs (Intel Xeon).", "Together these used 72 vCPU-minutes."]}}